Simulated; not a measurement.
{"formula": "CuZn2AlS4", "space_group": "I-42m", "property": "point defect", "of": {"defect": "Zn on Cu's site"}, "method": {"name": "r²SCAN supercell at one k-point, searched from several starting structures in PBEsol, corrected for its size, and set against HSE06's band edges", "program": "VASP 6.6.1, with our DFT code for the band edges and the permittivity, and pydefect 0.10.1 for the correction", "known_error": "This sort of defect wasn't checked systematically, but donors' levels deeper than 0.1 eV were 0.4 eV from measured ones on average, and anion vacancies' 0.6 eV; formation energies were 0.5 eV off for Schottky and Frenkel pairs, nearly all in halides, and a like calculation of neutral oxygen vacancies was 0.8 eV off."}, "notes": ["Charges from +1 to −1 were calculated, in a supercell of 48 atoms whose images lie 10.0 Å apart. There, at one mean-value k-point, away from Γ, VASP relaxed ten defect structures with PBEsol, and then, with r²SCAN, the best at each charge that the defect held. A relaxation stops, often at its first step in the second functional, once it is predicted to gain under 4 meV more in the first or 8 meV in the second, and that gain is counted. One that runs out of steps may have up to 50 meV left. The size correction (after Kumagai and Oba) uses a static permittivity of 8.3.", "The remaining notes are on the crystal's structure and ground state.", "r²SCAN puts Cu's and Ag's filled d levels too high, so such a compound's gap is typically 0.6 to 1.1 eV too narrow, and can close."], "caution": "Some of these results are doubtful; see the notes after them.", "structure": {"cell": {"a": 5.343, "c": 10.63}, "sites": [["Cu", "2a", 0, 0, 0], ["Zn", "4d", 0, 0.5, 0.25], ["Al", "2b", 0, 0, 0.5], ["S", "8i", 0.2463, 0.2463, 0.3786]], "relaxed_in": "r²SCAN", "starting_structure": "a calculated one, made by putting other elements into a structure from the Materials Project or the Crystallography Open Database and relaxing it with the learned potential PET-OMat"}, "values": {"host_band_gap_eV": 3.08, "stable_charges": [1, -1], "further_charges_may_be_stable": true, "transition_levels": [{"charges": "+1/-1", "above_valence_band_eV": 3.0, "below_conduction_band_eV": 0.08}], "formation_energy_with_fermi_level_at_valence_band_top_eV": {"+1": -1.13, "-1": 4.87}, "formation_energy_with_fermi_level_in_mid_gap_eV": 0.41, "growth_for_these_energies": {"favours_the_defect": "most", "chemical_potentials_from_elements_at_0_K_eV": {"Zn": -0.66, "Cu": 0.0}, "in_equilibrium_with": ["elemental Cu", "solid ZnS from the Materials Project", "solid ZnAl₂S₄ from the Materials Project"]}, "opposite_growth": {"chemical_potentials_from_elements_at_0_K_eV": {"Zn": -1.45, "Cu": -0.1}, "in_equilibrium_with": ["solid Cu₃AlS₄ from our own calculations"], "adds_to_formation_energy_eV": 0.69}}, "ground_state": {"method": "r²SCAN", "program": "our DFT code", "energy_above_hull_meV_per_atom": 1, "magnetic_order": "none"}, "notes_on_the_results": {"notes": ["Aligned by the mean electrostatic potential, HSE06's valence-band top lies 0.75 eV below r²SCAN's, and its conduction-band bottom 0.12 eV above r²SCAN's, whose gap is 2.21 eV with the supercell's settings. Unless it is said below, a deep level stays put while those edges move, so its depth changes by that edge's shift.", "The level (+1/−1) takes more than one electron at once, but there the charge 0 lies 0.04 eV higher by a hydrogen-like estimate, so near that a negative U isn't shown.", "At a charge of +1, it has 4 S at 2.35 Å, where Cu had 4 S at 2.31 Å. At a charge of −1, it has 3 S at 2.43 to 2.46 Å, 1 Al at 2.54 Å and 2 Zn at 2.65 to 2.70 Å, where Cu had 4 S at 2.31 Å (of which 1 S is now 3.52 Å away), and lies 1.3 Å off the site.", "With the Fermi level less than 1.13 eV above the valence-band top its energy is below zero, so it would form until it had pushed the Fermi level back.", "The level (+1/−1) lies so near the conduction-band bottom that the charge −1 may not be stable. Only the nearest neighbours are listed, so longer bonds may be left out. HSE06 often makes so wide a gap too narrow, by a few tenths of an eV or, in the widest, by over 2 eV, so levels may lie further from one edge or both than is given, and one just inside the true gap may be missed. The edges' error also passes into the formation energies of charged states, and of those with a shallow or localised carrier."]}, "run_times": {"this_property": ["Our DFT code, r²SCAN single point (8 atoms, 75 k-points): 4 s on 4 vCPUs (AMD EPYC).", "Our DFT code, HSE06 single point (8 atoms, 75 k-points): 24 s on 16 vCPUs (AMD EPYC).", "Our DFT code, r²SCAN single point with band energies (8 atoms, 147 k-points, bands at 4 k-points): 7 s on 4 vCPUs (AMD EPYC).", "Our DFT code, r²SCAN DFPT Γ-point phonons, permittivity and Born charges with their ground state (8 atoms, 5×5×5 k-mesh, further k-points of its own for the field's response): 45 s on 4 vCPUs (AMD EPYC 9R45).", "pydefect, finite-size charge corrections, 13 runs: 2 to 3 s each on 4 vCPUs (AMD EPYC), summing to 33 s.", "Its runs, timed or not, include those on the perfect crystal, and any on an element, but not those behind its hull of competing phases."]}}